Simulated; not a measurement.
{"formula": "TlUO2(HSeO3)(SeO3)", "space_group": "P2_1/c", "property": "electric field gradients and quadrupole couplings", "method": {"name": "r²SCAN", "program": "dft", "known_error": "In our tests on 74 crystals, 83 quadrupole couplings of various elements lay typically 10% from the measured ones, and within 25% four times in five, though small ones can be far off."}, "notes": ["The gradients are for atoms at rest. Vzz is the tensor's principal value of largest size. A coupling is the size of eQVzz/h, for the isotope's tabulated quadrupole moment Q (Stone, IAEA, INDC(NDS)-0833, 2021). A site's number counts its element's sites in the structure's order. The gradients are calculated with harder PAW data than usual, which can change the gradients at elements other than U by about a tenth.", "Spin–orbit coupling is left out, which can move the gradients at and beside Tl and U. In our tests it moved some heavy elements' by next to nothing, and Bi's in Bi₂Se₃ by over half.", "Our tests had no ²H. Where water or a CH₃, NH₃ or NH₄ group turns, a measured coupling is an average, and can be far smaller.", "The remaining notes are on the crystal's structure and ground state.", "Where empty 5f levels set the gap, that in r²SCAN can be far narrower than a hybrid functional's, and we haven't tested it against measurement.", "With spin–orbit coupling a gap in r²SCAN is usually too narrow, so it needn't be nearer the real one than the gap without."], "caution": "Some of these results are doubtful; see the notes after them.", "values": {"sites": {"Tl": {"Vzz_1e21_V_per_m2": 6.86, "asymmetry": 0.57}, "U": {"Vzz_1e21_V_per_m2": 94.3, "asymmetry": 0.27, "Vzz_axis": "towards a neighbouring O"}, "H": {"Vzz_1e21_V_per_m2": 2.95, "asymmetry": 0.15, "isotope": "2H", "quadrupole_coupling_size_MHz": 0.204, "highest_NQR_line_MHz": 0.161}, "Se1": {"Vzz_1e21_V_per_m2": -34.6, "asymmetry": 0.01}, "Se2": {"Vzz_1e21_V_per_m2": -35.4, "asymmetry": 0.28}, "O1": {"Vzz_1e21_V_per_m2": 13.2, "asymmetry": 0.11, "isotope": "17O", "quadrupole_coupling_size_MHz": 8.19, "highest_NQR_line_MHz": 2.45}, "O2": {"Vzz_1e21_V_per_m2": -13.1, "asymmetry": 0.94, "isotope": "17O", "quadrupole_coupling_size_MHz": 8.11, "highest_NQR_line_MHz": 2.17}, "O3": {"Vzz_1e21_V_per_m2": 13.8, "asymmetry": 0.2, "isotope": "17O", "quadrupole_coupling_size_MHz": 8.56, "highest_NQR_line_MHz": 2.55}, "O4": {"Vzz_1e21_V_per_m2": 13.1, "asymmetry": 0.14, "isotope": "17O", "quadrupole_coupling_size_MHz": 8.09, "highest_NQR_line_MHz": 2.42}, "O5": {"Vzz_1e21_V_per_m2": 1.21, "asymmetry": 0.12, "isotope": "17O", "quadrupole_coupling_size_MHz": 0.746, "highest_NQR_line_MHz": 0.223}, "O6": {"Vzz_1e21_V_per_m2": 1.03, "asymmetry": 0.52, "isotope": "17O", "quadrupole_coupling_size_MHz": 0.638, "highest_NQR_line_MHz": 0.183}, "O7": {"Vzz_1e21_V_per_m2": 14.0, "asymmetry": 0.13, "isotope": "17O", "quadrupole_coupling_size_MHz": 8.69, "highest_NQR_line_MHz": 2.6}, "O8": {"Vzz_1e21_V_per_m2": 13.5, "asymmetry": 0.04, "isotope": "17O", "quadrupole_coupling_size_MHz": 8.34, "highest_NQR_line_MHz": 2.5}}}, "structure": {"cell": {"a": 8.458, "b": 10.281, "c": 12.395, "beta": 126.98}, "sites": [["Tl", "4e", 0.232, 0.0559, 0.453], ["U", "4e", 0.3098, 0.7106, 0.6849], ["H", "4e", 0.0866, 0.1502, 0.8278], ["Se", "4e", 0.2115, 0.1222, 0.0961], ["Se", "4e", 0.3069, 0.03, 0.8164], ["O", "4e", 0.0479, 0.1996, 0.9457], ["O", "4e", 0.1032, 0.1355, 0.756], ["O", "4e", 0.1763, 0.5974, 0.215], ["O", "4e", 0.2089, 0.5313, 0.5419], ["O", "4e", 0.3098, 0.6093, 0.8032], ["O", "4e", 0.3217, 0.6967, 0.0673], ["O", "4e", 0.3851, 0.1025, 0.7346], ["O", "4e", 0.4268, 0.1752, 0.1279]], "relaxed_in": "r²SCAN", "starting_structure": "a measured one from the Crystallography Open Database"}, "ground_state": {"method": "r²SCAN", "program": "dft", "energy_above_hull_meV_per_atom": 0, "magnetic_order": "none"}, "notes_on_the_results": {"notes": ["Where the asymmetry is near 1, Vzz's sign and axis say little.", "The remaining notes are on the crystal's structure and ground state.", "The ground state's band edges weren't searched for again with spin–orbit coupling, so its gap with that may be too wide."]}, "run_times": {"this_property": ["r²SCAN single point with electric field gradients (52 atoms, 54 k-points, 800 eV cutoff): 4.2 min on 16 vCPUs (AMD EPYC)."]}}